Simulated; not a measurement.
{"formula": "HfCr2Pt9", "space_group": "P4/mmm", "property": "relaxed structure and formation energy", "method": {"name": "r²SCAN", "program": "our DFT code", "known_error": "On magnetic metals in our tests, it missed measured formation enthalpies by 0.08 eV per atom and volumes by 2% on average. Its competing phases and elements may have used any of our builds. Put on one zero, their energies agreed within 0.13 meV per atom in nine of ten, but about one magnetic run in fifty ended in another state."}, "notes": ["A learned potential took the relaxation's first steps, and DFT finished it. No distortion of lower symmetry was looked for, except any that an order of spins or orbitals brings, so the crystal may be unstable against one.", "The values with spin–orbit coupling rest on a further run, with no atom moved and the spins started along c. All the others leave it out. In our tests on six compounds, our DFT code and VASP differed by 0.01 eV per atom on average in the coupling's effect on the formation energy.", "The hull is built from a list of measured and predicted phases of these elements, in the same method. Most of those were relaxed by a learned potential and then loosely by DFT, which in a few left the potential's cell as it was.", "In our tests the cohesive energies of 22 transition metals missed by 0.4 eV per atom on average, and a compound carries its elements' errors in proportion.", "The states at the Fermi level are averaged over about 0.1 eV.", "A label such as Pt1 counts that element's sites, in the structure's order.", "The formation energy is relative to hcp Hf, antiferromagnetic bcc Cr and fcc Pt.", "Our list of phases has no other structure of this formula, so none was compared.", "r²SCAN puts the magnetic metals Cr, Fe and Co too low in energy beside many of their compounds, so one that has been made can seem unstable, most of all where that element is among its competing phases. In our tests, the formation energies of CoSb, Co₂P, Zr₂Co, HfCo₂, FeGe, FeSi and Cr₃Si lay about 0.1 to 0.2 eV per atom above measured ones, but those of Pt's alloys with Cr or Fe (CrPt₃, FePt, FePt₃ and Fe₃Pt) lay about as far below.", "r²SCAN can give a metal moments that are too large, or that the real one lacks, and can choose the wrong order."], "caution": "Some of these results are doubtful; see the notes after them.", "structure": {"cell": {"a": 3.94, "c": 11.798}, "sites": [["Hf", "1a", 0, 0, 0], ["Cr", "2g", 0, 0, 0.3411], ["Pt", "1c", 0.5, 0.5, 0], ["Pt", "2e", 0, 0.5, 0.5], ["Pt", "2h", 0.5, 0.5, 0.335], ["Pt", "4i", 0, 0.5, 0.1704]], "relaxed_in": "r²SCAN", "before_relaxation": {"source": "a guess, made by putting other elements into another crystal's structure, and relaxing or resizing it with learned potentials", "space_group": "P4/mmm", "cell": {"a": 3.937, "c": 11.816}, "sites": [["Hf", "1a", 0, 0, 0], ["Cr", "2g", 0, 0, 0.3393], ["Pt", "1c", 0.5, 0.5, 0], ["Pt", "2e", 0, 0.5, 0.5], ["Pt", "2h", 0.5, 0.5, 0.3353], ["Pt", "4i", 0, 0.5, 0.1708]]}}, "values": {"formation_energy_eV_per_atom": -0.605, "energy_above_hull_meV_per_atom": 1, "cohesive_energy_eV_per_atom": 5.98, "band_gap_eV": 0.0, "states_at_fermi_level_per_eV_per_atom": 0.97, "unenhanced_sommerfeld_coefficient_mJ_per_K2_per_mol_of_atoms": 2.28, "density_g_per_cm3": 18.48, "volume_Å3_per_atom": 15.26, "magnetic_order": "ferromagnetic", "kind_of_order_is_decided_in_this_method": false, "net_moment_μB_per_formula_unit": 6.05, "formation_energy_with_spin_orbit_eV_per_atom": -0.587, "band_gap_with_spin_orbit_eV": 0.0, "states_at_fermi_level_with_spin_orbit_per_eV_per_atom": 0.95, "dimensions_of_bonding": 3, "is_polar": false, "nearest_neighbours_Å": {"Cr–Pt": 2.72, "Pt–Pt": 2.77, "Hf–Pt": 2.79}, "neighbours": {"Hf": "12 Pt (4 at 2.79 and 8 at 2.81 Å) [cuboctahedron]", "Cr": "12 Pt (4 at 2.72, 4 at 2.79 and 4 at 2.82 Å) [cuboctahedron]", "Pt1": "4 Hf at 2.79 Å and 8 Pt at 2.81 Å [cuboctahedron]", "Pt2": "4 Cr at 2.72 Å and 8 Pt (4 at 2.77 and 4 at 2.79 Å) [cuboctahedron]", "Pt3": "8 Pt at 2.77 Å and 4 Cr at 2.79 Å [cuboctahedron]", "Pt4": "8 Pt (2 at 2.77, 4 at 2.79 and 2 at 2.81 Å), 2 Hf at 2.81 Å and 2 Cr at 2.82 Å [cuboctahedron]"}, "shortest_distances_of_other_pairs_Å": {"Cr–Cr": 3.75, "Hf–Hf": 3.94}, "lowest_mixture_of_other_formulas": [{"formula": "CrPt3", "space_group": "Pm-3m", "share_of_atoms": 0.556, "formation_energy_eV_per_atom": -0.334, "structure_is_from": "the Materials Project"}, {"formula": "Hf3CrPt12", "space_group": "P4/mmm", "share_of_atoms": 0.444, "formation_energy_eV_per_atom": -0.944, "structure_is_from": "Alexandria"}], "energy_above_that_mixture_meV_per_atom": 1}, "notes_on_the_results": {"notes": ["The relaxed crystal is itself among the listed phases, one built by analogy with a form of TiCr₂Pt₉.", "The magnetic order is undecided, since the lowest states are too close to rank with confidence."]}, "run_times": {"relaxation_and_ground_state": ["The learned potential PET-OMat, first guess at the structure, which DFT may not use (12 atoms): 8 s on 4 vCPUs (Intel Xeon).", "Our DFT code, r²SCAN single point, 6 runs (12 atoms, spin-polarised): from 15 s (50 k-points) to 32 s (243 k-points, light settings) on 4 vCPUs (AMD EPYC), summing to 2.2 min.", "Our DFT code, r²SCAN single point, 15 runs (spin-polarised): from 13 s (24 atoms, 100 k-points, light settings) to 3.8 min (48 atoms, 256 k-points) on 16 vCPUs, summing to 10 min.", "Our DFT code, r²SCAN relaxation, 3 runs (spin-polarised): from 18 s (12 atoms, 196 k-points, 5 steps) to 1.9 min (48 atoms, 60 k-points, 5 steps) on 16 vCPUs (AMD EPYC), summing to 3.0 min.", "Our DFT code, r²SCAN single point with band energies (12 atoms, 1,024 k-points, bands at 126 k-points, spin-polarised): 40 s on 16 vCPUs (AMD EPYC).", "Our DFT code, r²SCAN single point with density of states (12 atoms, 128 k-points, 1,024-point k-mesh for the density of states, spin-polarised): 19 s on 16 vCPUs (AMD EPYC).", "Our DFT code, r²SCAN+SOC single point with density of states (12 atoms, 128 k-points, 1,024-point k-mesh for the density of states): 50 s on 16 vCPUs (AMD EPYC).", "Together these used 4.2 vCPU-hours."]}}